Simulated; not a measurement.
{"formula": "ScCu2Zn5", "space_group": "Immm", "property": "electric field gradients and quadrupole couplings", "method": {"name": "r²SCAN", "program": "dft", "known_error": "In our tests on 74 crystals, 83 quadrupole couplings of various elements lay typically 10% from the measured ones, and within 25% four times in five, though small ones can be far off."}, "notes": ["The gradients are for atoms at rest. Vzz is the tensor's principal value of largest size. A coupling is the size of eQVzz/h, for the isotope's tabulated quadrupole moment Q (Stone, IAEA, INDC(NDS)-0833, 2021). A site's number counts its element's sites in the structure's order."], "caution": "Some of these results are doubtful; see the notes after them.", "values": {"sites": {"Sc": {"Vzz_1e21_V_per_m2": 3.25, "asymmetry": 0.48, "isotope": "45Sc", "quadrupole_coupling_size_MHz": 17.3, "highest_NQR_line_MHz": 3.62}, "Cu": {"Vzz_1e21_V_per_m2": 3.27, "asymmetry": 0.25, "Vzz_axis": "along a", "isotope": "63Cu", "quadrupole_coupling_size_MHz": 17.4, "highest_NQR_line_MHz": 8.78}, "Zn1": {"Vzz_1e21_V_per_m2": -5.92, "asymmetry": 0.57, "isotope": "67Zn", "quadrupole_coupling_size_MHz": 17.5, "highest_NQR_line_MHz": 4.96}, "Zn2": {"Vzz_1e21_V_per_m2": -3.24, "asymmetry": 0.73, "isotope": "67Zn", "quadrupole_coupling_size_MHz": 9.56, "highest_NQR_line_MHz": 2.64}}}, "structure": {"cell": {"a": 3.062, "b": 7.851, "c": 9.709}, "sites": [["Sc", "2a", 0, 0, 0], ["Cu", "4j", 0.5, 0, 0.2442], ["Zn", "2d", 0.5, 0, 0.5], ["Zn", "8l", 0, 0.2179, 0.3623]], "relaxed_in": "r²SCAN", "starting_structure": "a calculated one from the Alexandria database"}, "ground_state": {"method": "r²SCAN", "program": "dft", "energy_above_hull_meV_per_atom": 61, "magnetic_order": "none"}, "notes_on_the_results": {"notes": ["By Löwdin's projections, Cu's d orbitals hold 9.79 electrons, and dxy + dx²−y² − (dxz + dyz)/2 − dz² is −0.02, with z along the axis of Vzz. These counts move charge from anions to cations, so they compare only between sites with like neighbours, and to about 0.03 electron. A positive imbalance makes Vzz more positive, but uneven p orbitals, which aren't counted, often outweigh it.", "At Sc, Zn1 and Zn2, a coarser mesh of k-points may change the gradient by up to a quarter, or by 0.04 × 10²¹ V/m² where it is small."]}, "run_times": {"this_property": ["r²SCAN single point with electric field gradients, 2 runs (8 atoms): 14 s (1,536 k-points) and 29 s (3,456 k-points) on 16 vCPUs (AMD EPYC).", "r²SCAN single point (8 atoms, 768 k-points): 33 s on 4 vCPUs (AMD EPYC).", "Together these used 14 vCPU-minutes."]}}